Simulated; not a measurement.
{"formula": "ThC2", "space_group": "C2/c", "property": "relaxed structure and ground state", "method": {"name": "r²SCAN", "program": "VASP 6.6.1", "in_general": "The crystal is relaxed with density functional theory in VASP, a plane-wave PAW code, using r²SCAN, a meta-GGA functional, with spin. DFT starts from a learned potential's guess (PET-MAD or PET-OMat) where that lies near the starting structure, and from the starting structure too where the guess goes far. A few collinear magnetic orders are tried wherever a moment survives, and the relaxation keeps the starting symmetry unless such an order lowers it. All this is at 0 K, for perfectly ordered crystals, without zero-point energy, spin–orbit coupling, a Hubbard U or long-range dispersion forces. VASP gives the energies, forces and stresses, and our own optimiser moves the atoms and the cell, with the stress corrected for the finite cutoff."}, "notes": ["Thorium has no stable isotope, so this crystal is radioactive."], "values": {"volume_Å3_per_atom": 15.68, "density_g_per_cm3": 9.04, "formation_energy_eV_per_atom": -0.388, "cohesive_energy_eV_per_atom": 7.44, "band_gap_eV": 0.0, "magnetic_order": "none"}, "structure": {"cell": {"a": 6.743, "b": 4.251, "c": 6.744, "beta": 103.31}, "sites": [["Th", "4e", 0, 0.2115, 0.25], ["C", "8f", 0.1988, 0.3667, 0.9468]], "relaxed_in": "r²SCAN", "starting_structure": "a calculated one from the Materials Project", "before_relaxation": {"space_group": "C2/c", "cell": {"a": 6.728, "b": 4.269, "c": 6.728, "beta": 103.74}, "sites": [["Th", "4e", 0, 0.2111, 0.25], ["C", "8f", 0.1994, 0.3677, 0.9469]]}}, "notes_on_the_results": {"notes": ["Relaxed ThC₂: space group C2/c, 6 atoms in the primitive cell, 15.68 Å³ per atom, 9.04 g/cm³", "Neighbours: Th has 10 C at 2.44 to 2.96 Å and 6 Th (2 at 3.82 and 4 at 3.99 Å). C has 1 C at 1.32 Å and 5 Th at 2.44 to 2.96 Å.", "Formation energy: −0.388 eV per atom, from fcc Th (space group Fm-3m) and graphite (space group P6_3/mmc).", "Cohesive energy: 7.44 eV per atom, from free atoms. The elements' own are Th 5.92, C 7.61. These all leave out spin–orbit coupling, which usually lowers a free atom's energy more than a bound one's, and so would probably lower the crystal's cohesive energy. Th's measured enthalpy of sublimation is 6.2 eV (the OECD NEA's Chemical Thermodynamics). The method's error in an element's own can carry over to a compound's.", "Magnetism: no moments. No lower state came from starting with parallel spins.", "Band gap (r²SCAN): none, so it is a metal. The density of states at the Fermi level, averaged over about 0.1 eV, is 0.34 per eV per atom."]}, "run_times": {"this_calculation": ["VASP, r²SCAN single point, 4 runs (6 atoms): from 49 s (63 k-points, spin-polarised, light settings) to 2.2 min (256 k-points, spin-polarised, light settings) on 4 vCPUs (Intel Xeon), summing to 5.6 min.", "The learned potential PET-OMat, finite-difference Hessian to precondition DFT's relaxation, 2 runs (6 atoms): 9 s each on 4 vCPUs (Intel Xeon).", "VASP, r²SCAN relaxation, 2 runs (6 atoms): 2.1 min (500 k-points, 3 steps) and 2.2 min (240 k-points, 4 steps) on 16 vCPUs.", "VASP, r²SCAN single point with band energies (6 atoms, 500 k-points, bands at 356 k-points): 2.6 min on 16 vCPUs (AMD EPYC).", "Together these used 2.2 vCPU-hours."]}}